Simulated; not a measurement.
{"formula": "ZrO2", "space_group": "P2_1/c", "property": "point defect", "of": {"defect": "interstitial O"}, "method": {"name": "r²SCAN supercell at one k-point, searched from several starting structures in PBEsol, relaxed in VASP, given its energies by single points in our DFT code, corrected for its size, and set against HSE06's band edges", "program": "VASP 6.6.1 for the supercells' structures, with our DFT code for their energies, our DFT code for the band edges and the permittivity, and pydefect 0.10.1 for the correction", "known_error": "This sort of defect wasn't checked systematically, but donors' levels deeper than 0.1 eV were 0.4 eV from measured ones on average, and anion vacancies' 0.6 eV; formation energies were 0.5 eV off for Schottky and Frenkel pairs, nearly all in halides, and a like calculation of neutral oxygen vacancies was 0.8 eV off. All those tests but the oxygen vacancies' had VASP's energies for the supercells, and not our DFT code's. The cells weren't relaxed again in our DFT code, which would usually change the energies only slightly. A capture's relaxation and emission peak are more sensitive to that."}, "notes": ["Charges from +2 to −2 were calculated, in a supercell of 72 atoms whose images lie 9.6 Å apart. There, at one mean-value k-point, away from Γ, VASP relaxed 20 defect structures with PBEsol, and then, with r²SCAN, the best at each charge that the defect held. A relaxation stops, often at its first step in the second functional, once it is predicted to gain under 4 meV more in the first or 8 meV in the second, and that gain is counted. One that runs out of steps may have up to 50 meV left. The size correction (after Kumagai and Oba) uses a static permittivity of 17 to 23 by axis.", "The remaining notes are on the crystal's structure and ground state.", "The gap in r²SCAN is typically 20 to 30% too narrow, by our tests."], "caution": "Some of these results are doubtful; see the notes after them.", "structure": {"cell": {"a": 5.154, "b": 5.226, "c": 5.331, "beta": 99.41}, "sites": [["Zr", "4e", 0.2239, 0.0421, 0.2903], ["O", "4e", 0.0503, 0.7573, 0.0222], ["O", "4e", 0.4311, 0.1671, 0.6554]], "relaxed_in": "r²SCAN", "starting_structure": "a calculated one from the Open Quantum Materials Database"}, "values": {"host_band_gap_eV": 5.21, "stable_charges": [2, 1, 0, -2], "transition_levels": [{"charges": "+2/+1", "above_valence_band_eV": 0.87, "below_conduction_band_eV": 4.33}, {"charges": "+1/0", "above_valence_band_eV": 1.04, "below_conduction_band_eV": 4.17}, {"charges": "0/-2", "above_valence_band_eV": 2.41, "below_conduction_band_eV": 2.8}], "formation_energy_with_fermi_level_at_valence_band_top_eV": {"+2": 0.65, "+1": 1.53, "0": 2.56, "-1": 5.29, "-2": 7.37}, "formation_energy_with_fermi_level_in_mid_gap_eV": 2.17, "growth_for_these_energies": {"favours_the_defect": "most", "chemical_potentials_from_elements_at_0_K_eV": {"O": -1.1}, "in_equilibrium_with": ["O₂ gas at 1000 K and 1 bar"]}, "opposite_growth": {"chemical_potentials_from_elements_at_0_K_eV": {"O": -5.42}, "in_equilibrium_with": ["solid ZrO (structure by analogy)"], "adds_to_formation_energy_eV": 4.32}, "unpaired_electrons": {"+2": 0, "+1": 1, "0": 0, "-2": 0}, "capture_of_a_carrier": {"charge_before": -1, "captures": "hole", "zero_phonon_line_eV": 2.73, "relaxation_energy_eV": null, "mean_phonon_energy_meV": null, "huang_rhys_factor": null, "classical_barrier_to_nonradiative_capture_eV": null, "emission_peak_if_radiative_eV": null, "emission_width_at_300_K_eV": null}}, "ground_state": {"method": "r²SCAN", "program": "our DFT code", "energy_above_hull_meV_per_atom": 0, "magnetic_order": "none"}, "notes_on_the_results": {"notes": ["Aligned by the mean electrostatic potential, HSE06's valence-band top lies 0.70 eV below r²SCAN's, and its conduction-band bottom 0.36 eV above r²SCAN's, whose gap is 4.15 eV with the supercell's settings. Unless it is said below, a deep level stays put while those edges move, so its depth changes by that edge's shift.", "The formation energies and levels are from single points in our DFT code with r²SCAN, at the same k-point, on the structures that VASP relaxed: the perfect cell's and the defect's at charges of +2, +1, 0, −1 and −2. The elements' energies are our DFT code's too, as the chemical potentials are. The structures, the spins, the orbitals that decide which states count and the relaxation that follows a capture are VASP's. So are r²SCAN's own gap and band edges above, and the energy by which the perfect crystal traps a carrier, which therefore compares only roughly with the energies here.", "The level (0/−2) takes more than one electron at once (negative U), and there the charge −1 lies 0.32 eV higher.", "At a charge of −2, it has 3 Zr at 2.12 to 2.25 Å and 3 O at 2.35 to 2.52 Å, and one O atom has moved 1.0 Å away from it. At a charge of 0, it has 1 O at 1.50 Å, and one O atom has moved 0.8 Å away from it. At a charge of +1, with one unpaired electron and 67% of the atoms' spin on two O, it has 1 O at 1.45 Å. At a charge of +2, it has 2 O at 1.48 to 1.55 Å.", "From its element at 0 K, whatever else that would form, it costs 1.10 eV less.", "At a charge of −1 the defect can capture a hole from the valence-band top, which frees 2.73 eV. The energy that the atoms then give to phonons is uncertain, since before they move the captured carrier may lie partly in a band, so it isn't given, and nor is what follows from it. Any error in HSE06's gap passes into these energies. This capture is at the level (0/−1), 2.73 eV above the valence-band top and 2.48 eV below the conduction-band bottom. That isn't among the levels above, since the state at a charge of −1 misses being stable by 0.32 eV where it comes nearest. In that state, with one unpaired electron and 85% of the atoms' spin on two O, it has 1 O at 2.02 Å and 2 Zr at 2.19 Å, and one O atom has moved 0.8 Å away from it. The hole is taken from its band's edge, though by this method it first traps itself in this crystal, by 0.36 eV, which would lower the zero-phonon line by as much.", "O₂ is taken as no richer than at 1000 K and 1 bar, and all else is at 0 K. With the Fermi level less than 1.52 eV below the conduction-band bottom its energy is below zero, so it would form until it had pushed the Fermi level back.", "The charge +1 is stable by only 0.08 eV, which is within this method's error, so it may not be stable at all. Each charge's spin was chosen at a k-point that splits degenerate levels, and in PBEsol unless another came close there, so a higher one may be the true one. Only its likeliest places were calculated, so a lower one may have been missed. Only the nearest neighbours are listed, so longer bonds may be left out. HSE06 often makes so wide a gap too narrow, by a few tenths of an eV or, in the widest, by over 2 eV, so levels may lie further from one edge or both than is given, and one just inside the true gap may be missed. The edges' error also passes into the formation energies of charged states, and of those with a shallow or localised carrier.", "The remaining notes are on the crystal's structure and ground state.", "The crystal's relaxation moved far from the starting structure."]}, "run_times": {"this_property": ["Our DFT code, r²SCAN single point (12 atoms, 72 k-points): 22 s on 4 vCPUs (Intel Xeon).", "Our DFT code, HSE06 single point with band energies (12 atoms, 40 k-points, bands at 3 k-points): 31 s on 16 vCPUs (AMD EPYC).", "Our DFT code, r²SCAN single point with band energies (12 atoms, 126 k-points, bands at 4 k-points): 12 s on 4 vCPUs (Intel Xeon).", "Our DFT code, r²SCAN DFPT Γ-point phonons, permittivity and Born charges with their ground state (12 atoms, 72 k-points, further k-points of its own for the field's response): 23 s on 16 vCPUs (AMD EPYC).", "pydefect, finite-size charge corrections, 19 runs: 2 to 3 s each on 4 vCPUs (AMD EPYC), summing to 53 s.", "Our DFT code, r²SCAN single point, 6 runs (1 k-point): from 18 s (73 atoms) to 50 s (72 atoms) on 4 vCPUs (Intel Xeon), summing to 3.1 min.", "Its runs, timed or not, include those on the perfect crystal, and any on an element, but not those behind its hull of competing phases."]}}